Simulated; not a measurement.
{"formula": "CdCo3P8O24", "space_group": "C2", "property": "electric field gradients and quadrupole couplings", "method": {"name": "r²SCAN+U (U = 2.3 eV on Co)", "program": "dft", "known_error": "In our tests on 74 crystals, none a known magnet or with a U, 83 quadrupole couplings lay typically 10% from the measured ones, but small ones can be far off, and in four salts with nearly degenerate d orbitals Fe's Mössbauer splittings were mostly 1.6 to 3 times too large."}, "notes": ["The gradients are for atoms at rest. Vzz is the tensor's principal value of largest size. A coupling is the size of eQVzz/h, for the isotope's tabulated quadrupole moment Q (Stone, IAEA, INDC(NDS)-0833, 2021). A site's number counts its element's sites in the structure's order.", "The gradients are those of the magnetic state, whose order, uneven filling of the orbitals or slight distortion can give a site a gradient or an asymmetry that the structure's symmetry forbids. Where it makes a site's atoms differ, the largest is given. An NQR line leaves out the hyperfine field of that order, which would split it.", "The remaining notes are on the crystal's structure and ground state.", "In our tests on oxides, the gap in r²SCAN with a U missed measured ones by 0.5 eV on average, and was about as often too wide as too narrow.", "r²SCAN+U can choose the wrong magnetic order, or give one to a crystal that really has none."], "caution": "Some of these results are doubtful; see the notes after them.", "structure": {"cell": {"a": 11.953, "b": 8.446, "c": 9.951, "beta": 118.51}, "sites": [["Cd", "2a", 0, 0.0029, 0], ["Co", "2b", 0, 0.8982, 0.5], ["Co", "4c", 0.2471, 0.7054, 0.7485], ["P", "4c", 0.0022, 0.218, 0.7163], ["P", "4c", 0.0134, 0.6802, 0.2322], ["P", "4c", 0.1885, 0.4447, 0.9387], ["P", "4c", 0.2001, 0.4524, 0.4553], ["O", "4c", 0.0321, 0.0732, 0.6576], ["O", "4c", 0.0493, 0.8181, 0.1718], ["O", "4c", 0.0468, 0.7065, 0.6659], ["O", "4c", 0.0546, 0.2066, 0.1772], ["O", "4c", 0.0755, 0.5652, 0.906], ["O", "4c", 0.0892, 0.3285, 0.4251], ["O", "4c", 0.129, 0.322, 0.7989], ["O", "4c", 0.1378, 0.5736, 0.3166], ["O", "4c", 0.198, 0.8684, 0.5662], ["O", "4c", 0.2119, 0.0347, 0.0813], ["O", "4c", 0.2282, 0.3684, 0.0876], ["O", "4c", 0.2365, 0.5306, 0.6022]], "relaxed_in": "r²SCAN+U (U = 2.3 eV on Co)", "starting_structure": "a calculated one from the Materials Project"}, "values": {"sites": {"Cd": {"Vzz_1e21_V_per_m2": 4.41, "asymmetry": 0.22}, "Co1": {"Vzz_1e21_V_per_m2": 8.77, "asymmetry": 0.15, "Vzz_axis": "at 55° to its shortest bond (to O)", "isotope": "59Co", "quadrupole_coupling_size_MHz": 89.0, "highest_NQR_line_MHz": 19.0}, "Co2": {"Vzz_1e21_V_per_m2": 8.83, "asymmetry": 0.94, "Vzz_axis": "at 51° to its shortest bond (to O)", "isotope": "59Co", "quadrupole_coupling_size_MHz": 89.7, "highest_NQR_line_MHz": 17.4}, "P1": {"Vzz_1e21_V_per_m2": -7.22, "asymmetry": 0.53}, "P2": {"Vzz_1e21_V_per_m2": -7.2, "asymmetry": 0.59}, "P3": {"Vzz_1e21_V_per_m2": -6.86, "asymmetry": 0.71}, "P4": {"Vzz_1e21_V_per_m2": -6.96, "asymmetry": 0.68}, "O1": {"Vzz_1e21_V_per_m2": 9.86, "asymmetry": 0.15, "isotope": "17O", "quadrupole_coupling_size_MHz": 6.11, "highest_NQR_line_MHz": 1.82}, "O2": {"Vzz_1e21_V_per_m2": 9.25, "asymmetry": 0.19, "isotope": "17O", "quadrupole_coupling_size_MHz": 5.72, "highest_NQR_line_MHz": 1.71}, "O3": {"Vzz_1e21_V_per_m2": 8.78, "asymmetry": 0.5, "isotope": "17O", "quadrupole_coupling_size_MHz": 5.44, "highest_NQR_line_MHz": 1.56}, "O4": {"Vzz_1e21_V_per_m2": 8.54, "asymmetry": 0.52, "isotope": "17O", "quadrupole_coupling_size_MHz": 5.28, "highest_NQR_line_MHz": 1.51}, "O5": {"Vzz_1e21_V_per_m2": 13.8, "asymmetry": 0.33, "isotope": "17O", "quadrupole_coupling_size_MHz": 8.57, "highest_NQR_line_MHz": 2.52}, "O6": {"Vzz_1e21_V_per_m2": 13.9, "asymmetry": 0.3, "isotope": "17O", "quadrupole_coupling_size_MHz": 8.58, "highest_NQR_line_MHz": 2.53}, "O7": {"Vzz_1e21_V_per_m2": 14.1, "asymmetry": 0.26, "isotope": "17O", "quadrupole_coupling_size_MHz": 8.72, "highest_NQR_line_MHz": 2.58}, "O8": {"Vzz_1e21_V_per_m2": 13.9, "asymmetry": 0.28, "isotope": "17O", "quadrupole_coupling_size_MHz": 8.64, "highest_NQR_line_MHz": 2.55}, "O9": {"Vzz_1e21_V_per_m2": 9.36, "asymmetry": 0.53, "isotope": "17O", "quadrupole_coupling_size_MHz": 5.79, "highest_NQR_line_MHz": 1.65}, "O10": {"Vzz_1e21_V_per_m2": 9.16, "asymmetry": 0.55, "isotope": "17O", "quadrupole_coupling_size_MHz": 5.67, "highest_NQR_line_MHz": 1.62}, "O11": {"Vzz_1e21_V_per_m2": 9.88, "asymmetry": 0.13, "isotope": "17O", "quadrupole_coupling_size_MHz": 6.11, "highest_NQR_line_MHz": 1.83}, "O12": {"Vzz_1e21_V_per_m2": 9.67, "asymmetry": 0.11, "isotope": "17O", "quadrupole_coupling_size_MHz": 5.98, "highest_NQR_line_MHz": 1.79}}}, "ground_state": {"method": "r²SCAN+U", "program": "dft", "energy_above_hull_meV_per_atom": 3, "magnetic_order": "antiferromagnetic"}, "notes_on_the_results": {"notes": ["By Löwdin's projections, Co1's d orbitals hold 7.17 electrons, and dxy + dx²−y² − (dxz + dyz)/2 − dz² is +0.32, with z along the axis of Vzz; Co2's d orbitals hold 7.19 electrons, and dxy + dx²−y² − (dxz + dyz)/2 − dz² is +0.31, with z along the axis of Vzz. These counts move charge from anions to cations, so they compare only between sites with like neighbours, and to about 0.03 electron. A positive imbalance makes Vzz more positive, but uneven p orbitals, which aren't counted, often outweigh it.", "Where the asymmetry is near 1, Vzz's sign and axis say little.", "The remaining notes are on the crystal's structure and ground state.", "The electrons with a U may settle in several states, and this is the lowest that a search found in this cell."]}, "run_times": {"this_property": ["r²SCAN+U single point with electric field gradients (72 atoms, 60 k-points, spin-polarised): 11 min on 16 vCPUs (Intel Xeon).", "r²SCAN+U single point (72 atoms, 60 k-points, spin-polarised): 18 min on 16 vCPUs (Intel Xeon).", "Together these used 7.7 vCPU-hours."]}}